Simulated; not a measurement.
{"formula": "BaPb2Ti2O7", "space_group": "R32", "property": "Bader charges", "method": {"name": "r²SCAN, with Bader's analysis of the density", "program": "our DFT code", "known_error": "In our tests on over 100 crystals, our DFT code's and VASP's mean charges of an element differed by 0.01 e in the median, and by about 0.3 e at most, in perchlorates, where our DFT code's match a calculation with all the electrons."}, "notes": ["A Bader charge is not an oxidation state: in a salt it's usually smaller, and in an alloy it also counts how the atoms share the space.", "Our own script averages the atoms' charges, and gives any maximum of the density on a bond between two like atoms of a non-metal or metalloid to those atoms.", "The values leave out spin–orbit coupling.", "The remaining notes are on the crystal's structure and ground state.", "In a wide-gap oxide of Ti, V, Nb, Ta, Mo or W, the gap in r²SCAN is typically 0 to 15% below the measured edge of absorption, by our tests.", "With spin–orbit coupling a gap in r²SCAN is usually too narrow, so it needn't be nearer the real one than the gap without."], "values": {"mean_charges_e": {"Ba": 1.69, "Pb": 1.27, "Ti": 2.21, "O": -1.24}, "mean_basin_volumes_Å3": {"Ba": 26.9, "Pb": 28.1, "Ti": 8.5, "O": 18.6}}, "structure": {"cell": {"a": 5.724, "c": 24.316}, "sites": [["Ba", "3a", 0, 0, 0], ["Pb", "6c", 0, 0, 0.2138], ["Ti", "6c", 0, 0, 0.4239], ["O", "3b", 0, 0, 0.5], ["O", "18f", 0.0132, 0.3895, 0.0682]], "relaxed_in": "r²SCAN", "starting_structure": "a calculated one from the Alexandria database"}, "ground_state": {"method": "r²SCAN", "program": "our DFT code", "energy_above_hull_meV_per_atom": 74, "magnetic_order": "none"}, "run_times": {"this_property": ["Our DFT code, r²SCAN single point with Bader charges (12 atoms, 196 k-points): 32 s on 4 vCPUs (Intel Xeon)."]}}